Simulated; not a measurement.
{"material": "amorphous Ga₀.₉Ca₀.₁O₁.₄₅ on GaN", "family": "amorphous insulators on GaN and silicon carbide", "design": {"channel": "GaN", "host": "Ga", "guest": "Ca", "share": 0.1, "nitrogen": 0}, "what": "one cell of amorphous Ga₀.₉Ca₀.₁O₁.₄₅", "formula": "Ca5Ga44O71", "method": "Quenched from the melt with the learned potential PET-MAD, which also gave the vibrations, and relaxed with its cell in r²SCAN (our DFT code). The gap with vibrations is from one snapshot, so its difference from the gap at rest is noisy. A gap is at Γ. It passes over one filled level for every 20 anions, and up to as many empty ones that are spread over fewer than ten atoms. The optical permittivity is from r²SCAN in VASP.", "check_against_measurements": {"summary": "Barriers for holes were compared with 18 photoemission values from three groups, mostly of simple oxides on GaN. A change of insulator within one group's values was 0.63 eV off, against 1.03 eV for predicting no change, but among the metal oxides alone it was hardly better than predicting no change. Barriers for electrons failed the same check (1.6 eV off, no better than no change), and oxynitrides, the interface's own dipole and the other properties are unchecked.", "properties": {"barrier for holes": {"bar": "missed, with an error in a change of 0.63 eV, where 0.5 was allowed and predicting no change gives 1.03", "least_change_taken_as_resolved": "0.65 eV"}}, "failed": {"barrier for electrons": "an error in a change of 1.63 eV, against a bar of 0.50 and 1.60 for predicting no change"}}, "known_limit": "Against 12 measured cases on GaN and SiC, ten of this method's conduction edges were within about 0.8 eV, as often high as low. MgO's was about 3 eV too low, and that of an oxide of Al and Ti 1.5 eV too high. So a change in the barrier for electrons between insulators was no better than predicting none.", "caveats": ["By our own rule, a cell is partly crystallised if its cations' strongest Bragg peak is over half a perfect crystal's. Glassy ones have 0.15 to 0.4 of it, and some lie between.", "The hybrid's gaps of these glasses can miss those of real films by about 2 eV either way. Silica's is 9.9 eV against a measured 8.9 (Afanas'ev and Stesmans, 2000), and MgO's barriers on GaN are 2.3 eV for holes and 0.1 for electrons, against a measured 1.2 and 2.8 (Supardan and colleagues, 2019)."], "quench_ps": 14.4, "partly_crystallised": false, "density_g_cm3": 4.641, "optical_permittivity_zz": 3.283, "gap_ev": {"r2scan": 2.675, "hse06": 3.807, "dielectric_dependent_pbe0": 5.085, "dielectric_dependent_pbe0_with_vibrations": 4.818}, "cations": {"Ca": {"anions_around": 6.0, "median_bond_angstrom": 2.375}, "Ga": {"anions_around": 4.341, "median_bond_angstrom": 1.875}}, "largest_force_left_ev_angstrom": 0.019, "structure_from_learned_potential": {"lattice_angstrom": [[11.642, 0.0, 0.0], [0.0, 11.642, 0.0], [0.0, 0.0, 11.642]], "sites_fractional": [["O", 0.3069, 0.6773, 0.7042], ["O", 0.6364, 0.3183, 0.2931], ["O", 0.9395, 0.3228, 0.1486], ["O", 0.9793, 0.4646, 0.9088], ["O", 0.1907, 0.3834, 0.26], ["O", 0.3067, 0.1653, 0.1268], ["O", 0.017, 0.4167, 0.4168], ["Ga", 0.7976, 0.806, 0.271], ["Ga", 0.923, 0.0506, 0.5957], ["O", 0.9507, 0.774, 0.2624], ["O", 0.4329, 0.9664, 0.3816], ["O", 0.5268, 0.697, 0.031], ["O", 0.392, 0.3715, 0.6239], ["O", 0.7022, 0.8647, 0.3957], ["Ga", 0.5154, 0.7553, 0.6458], ["O", 0.7122, 0.844, 0.88], ["Ga", 0.4046, 0.9715, 0.5394], ["Ga", 0.6624, 0.3211, 0.5504], ["Ga", 0.2345, 0.4049, 0.6512], ["Ga", 0.2698, 0.752, 0.0737], ["O", 0.9504, 0.3749, 0.6687], ["Ga", 0.0058, 0.7081, 0.1274], ["Ga", 0.2494, 0.015, 0.0962], ["Ga", 0.5466, 0.1989, 0.3419], ["Ga", 0.0674, 0.4153, 0.1529], ["Ga", 0.4533, 0.4869, 0.5292], ["Ga", 0.7377, 0.1272, 0.7204], ["O", 0.3467, 0.7869, 0.935], ["O", 0.7505, 0.3307, 0.935], ["Ga", 0.4958, 0.8494, 0.0752], ["Ga", 0.925, 0.7402, 0.6021], ["Ga", 0.5082, 0.052, 0.8737], ["O", 0.8849, 0.8942, 0.5703], ["O", 0.5432, 0.6859, 0.7834], ["Ga", 0.9964, 0.3393, 0.8074], ["Ga", 0.1488, 0.1364, 0.5138], ["Ca", 0.0426, 0.0453, 0.8524], ["O", 0.79, 0.1434, 0.094], ["O", 0.4458, 0.2018, 0.8896], ["O", 0.1216, 0.9672, 0.4437], ["Ga", 0.571, 0.9248, 0.3245], ["O", 0.1665, 0.8781, 0.7689], ["Ga", 0.1776, 0.4251, 0.4226], ["O", 0.5472, 0.4245, 0.8832], ["O", 0.0909, 0.6356, 0.8501], ["Ca", 0.2644, 0.8751, 0.3349], ["O", 0.9353, 0.9606, 0.9919], ["O", 0.3911, 0.2327, 0.3531], ["O", 0.5638, 0.2376, 0.0945], ["Ga", 0.1499, 0.4973, 0.8962], ["Ga", 0.9421, 0.3248, 0.5249], ["O", 0.4266, 0.9596, 0.7832], ["Ga", 0.146, 0.9057, 0.5961], ["Ca", 0.6743, 0.6339, 0.4587], ["O", 0.8586, 0.6519, 0.4965], ["O", 0.0876, 0.7526, 0.6021], ["O", 0.8886, 0.0996, 0.742], ["O", 0.918, 0.0609, 0.2715], ["Ga", 0.0641, 0.0394, 0.3147], ["O", 0.201, 0.5283, 0.5549], ["O", 0.346, 0.8835, 0.1368], ["Ga", 0.4171, 0.2426, 0.0374], ["Ga", 0.3841, 0.2425, 0.5196], ["O", 0.8975, 0.7044, 0.0084], ["O", 0.2051, 0.2953, 0.5305], ["O", 0.6752, 0.2744, 0.7011], ["O", 0.228, 0.0231, 0.9446], ["Ga", 0.8834, 0.0145, 0.1278], ["Ca", 0.9289, 0.5797, 0.3431], ["O", 0.6136, 0.0719, 0.2663], ["O", 0.7584, 0.5823, 0.8642], ["O", 0.1764, 0.4218, 0.0347], ["O", 0.7374, 0.6591, 0.2654], ["O", 0.988, 0.2265, 0.916], ["Ga", 0.6366, 0.1004, 0.1064], ["O", 0.3116, 0.6206, 0.1572], ["O", 0.4113, 0.3824, 0.1215], ["Ga", 0.2634, 0.2404, 0.2623], ["O", 0.2769, 0.6897, 0.3828], ["Ga", 0.6083, 0.6462, 0.1697], ["O", 0.8854, 0.7153, 0.7539], ["O", 0.2929, 0.8559, 0.5502], ["Ga", 0.2945, 0.9161, 0.8511], ["O", 0.5395, 0.996, 0.0265], ["O", 0.518, 0.5547, 0.268], ["O", 0.1559, 0.1655, 0.3484], ["Ga", 0.7174, 0.7183, 0.7864], ["O", 0.5469, 0.2156, 0.5018], ["Ga", 0.6022, 0.2824, 0.8484], ["O", 0.7953, 0.3151, 0.4687], ["O", 0.6061, 0.4659, 0.5289], ["Ga", 0.3154, 0.491, 0.0677], ["O", 0.6489, 0.118, 0.8516], ["Ga", 0.8251, 0.8446, 0.9827], ["O", 0.4578, 0.6503, 0.5347], ["O", 0.7717, 0.896, 0.1381], ["O", 0.1239, 0.7759, 0.0574], ["O", 0.5371, 0.9011, 0.5849], ["O", 0.1657, 0.381, 0.7875], ["O", 0.092, 0.0489, 0.6449], ["O", 0.7369, 0.0569, 0.5777], ["Ga", 0.1625, 0.7209, 0.7459], ["Ga", 0.6811, 0.4758, 0.9457], ["Ga", 0.4351, 0.6565, 0.8904], ["Ga", 0.922, 0.6118, 0.8738], ["O", 0.1476, 0.9729, 0.2023], ["Ca", 0.8292, 0.2395, 0.2934], ["O", 0.6562, 0.5017, 0.1006], ["O", 0.5587, 0.8101, 0.216], ["Ga", 0.7171, 0.9007, 0.5567], ["O", 0.6828, 0.754, 0.6277], ["O", 0.9802, 0.1671, 0.4967], ["Ga", 0.2866, 0.6783, 0.543], ["Ga", 0.5641, 0.4012, 0.1823], ["Ga", 0.3676, 0.5873, 0.3065], ["O", 0.0303, 0.5623, 0.1828], ["O", 0.3183, 0.1037, 0.5602], ["Ga", 0.871, 0.269, 0.0138], ["O", 0.3206, 0.5506, 0.9217], ["O", 0.3514, 0.4619, 0.4043]]}, "structure_after_r2scan": {"lattice_angstrom": [[11.529, -0.19, 0.068], [-0.19, 11.561, 0.1], [0.068, 0.1, 11.828]], "sites_fractional": [["O", 0.3201, 0.6937, 0.6935], ["O", 0.6382, 0.3188, 0.2931], ["O", 0.9377, 0.3221, 0.1487], ["O", 0.9774, 0.465, 0.9011], ["O", 0.1911, 0.3858, 0.2577], ["O", 0.3057, 0.1657, 0.1253], ["O", 0.0181, 0.4179, 0.4153], ["Ga", 0.7998, 0.8075, 0.2756], ["Ga", 0.9212, 0.049, 0.5963], ["O", 0.9522, 0.7739, 0.2635], ["O", 0.4395, 0.9758, 0.3807], ["O", 0.5304, 0.7026, 0.0384], ["O", 0.3894, 0.3687, 0.6186], ["O", 0.7045, 0.8653, 0.3998], ["Ga", 0.497, 0.748, 0.6549], ["O", 0.7148, 0.8441, 0.8808], ["Ga", 0.4064, 0.9722, 0.5352], ["Ga", 0.6598, 0.3205, 0.5486], ["Ga", 0.2311, 0.4011, 0.6484], ["Ga", 0.2662, 0.7516, 0.0741], ["O", 0.9598, 0.3714, 0.6634], ["Ga", 0.0021, 0.7083, 0.1292], ["Ga", 0.2468, 0.0142, 0.0944], ["Ga", 0.5454, 0.1958, 0.3427], ["Ga", 0.0664, 0.4178, 0.157], ["Ga", 0.4508, 0.4858, 0.5223], ["Ga", 0.7391, 0.1303, 0.7199], ["O", 0.3442, 0.7851, 0.9366], ["O", 0.7526, 0.3329, 0.9357], ["Ga", 0.4974, 0.8515, 0.0874], ["Ga", 0.9245, 0.7396, 0.6037], ["Ga", 0.5173, 0.0479, 0.881], ["O", 0.8819, 0.8929, 0.5721], ["O", 0.5423, 0.6842, 0.7897], ["Ga", 0.9942, 0.3385, 0.804], ["Ga", 0.1443, 0.1345, 0.5066], ["Ca", 0.0431, 0.0478, 0.8493], ["O", 0.7921, 0.1431, 0.0926], ["O", 0.4528, 0.1958, 0.8941], ["O", 0.1166, 0.9669, 0.4411], ["Ga", 0.5763, 0.9255, 0.3278], ["O", 0.1744, 0.8827, 0.7635], ["Ga", 0.1785, 0.4248, 0.4212], ["O", 0.5467, 0.4186, 0.8911], ["O", 0.0993, 0.6384, 0.8479], ["Ca", 0.2652, 0.8799, 0.3334], ["O", 0.9362, 0.962, 0.9916], ["O", 0.3907, 0.2356, 0.3511], ["O", 0.5633, 0.2403, 0.0999], ["Ga", 0.1509, 0.4969, 0.894], ["Ga", 0.9422, 0.3219, 0.5233], ["O", 0.4348, 0.9584, 0.7896], ["Ga", 0.1459, 0.9069, 0.592], ["Ca", 0.6716, 0.6407, 0.4661], ["O", 0.859, 0.6511, 0.4992], ["O", 0.0894, 0.7509, 0.6041], ["O", 0.8921, 0.1081, 0.7374], ["O", 0.9152, 0.0564, 0.2677], ["Ga", 0.0613, 0.0365, 0.3122], ["O", 0.2041, 0.529, 0.5558], ["O", 0.3447, 0.8841, 0.1369], ["Ga", 0.42, 0.2452, 0.035], ["Ga", 0.382, 0.2413, 0.5161], ["O", 0.8974, 0.7015, 0.0085], ["O", 0.2007, 0.2939, 0.5281], ["O", 0.6729, 0.2758, 0.699], ["O", 0.2272, 0.0216, 0.9449], ["Ga", 0.8824, 0.0143, 0.1247], ["Ca", 0.9227, 0.577, 0.3466], ["O", 0.6229, 0.0746, 0.2691], ["O", 0.7574, 0.5835, 0.8643], ["O", 0.1698, 0.424, 0.0341], ["O", 0.7348, 0.6592, 0.2728], ["O", 0.9866, 0.2267, 0.915], ["Ga", 0.6372, 0.1057, 0.1112], ["O", 0.3084, 0.619, 0.1542], ["O", 0.4089, 0.3815, 0.1202], ["Ga", 0.2654, 0.244, 0.2573], ["O", 0.2791, 0.691, 0.3768], ["Ga", 0.6107, 0.646, 0.1735], ["O", 0.8881, 0.7193, 0.7549], ["O", 0.2889, 0.8566, 0.5366], ["Ga", 0.2971, 0.9176, 0.8542], ["O", 0.5457, 0.9965, 0.0329], ["O", 0.5132, 0.5496, 0.2635], ["O", 0.1548, 0.166, 0.344], ["Ga", 0.7153, 0.7195, 0.7872], ["O", 0.5446, 0.211, 0.5005], ["Ga", 0.607, 0.2822, 0.8487], ["O", 0.7946, 0.3137, 0.4686], ["O", 0.6042, 0.4634, 0.5206], ["Ga", 0.313, 0.4888, 0.0672], ["O", 0.6578, 0.1192, 0.8542], ["Ga", 0.8249, 0.8412, 0.9844], ["O", 0.4586, 0.6477, 0.5311], ["O", 0.772, 0.889, 0.1387], ["O", 0.1211, 0.7799, 0.0571], ["O", 0.5302, 0.8932, 0.5857], ["O", 0.1663, 0.381, 0.7869], ["O", 0.0892, 0.0471, 0.64], ["O", 0.734, 0.0542, 0.5838], ["Ga", 0.1718, 0.7252, 0.7421], ["Ga", 0.6815, 0.4756, 0.9506], ["Ga", 0.4416, 0.6609, 0.9046], ["Ga", 0.9237, 0.6147, 0.8724], ["O", 0.1457, 0.9711, 0.2028], ["Ca", 0.8282, 0.2345, 0.2961], ["O", 0.6574, 0.5048, 0.1018], ["O", 0.5534, 0.8079, 0.2264], ["Ga", 0.7115, 0.8978, 0.5618], ["O", 0.678, 0.7514, 0.6324], ["O", 0.9761, 0.1653, 0.4922], ["Ga", 0.2875, 0.6796, 0.5347], ["Ga", 0.5629, 0.4003, 0.185], ["Ga", 0.3642, 0.5873, 0.3007], ["O", 0.0266, 0.5632, 0.1875], ["O", 0.3155, 0.0998, 0.5561], ["Ga", 0.8728, 0.272, 0.0137], ["O", 0.3249, 0.5486, 0.9227], ["O", 0.3467, 0.4615, 0.4011]]}, "run_times": ["r²SCAN and HSE06 on the channel's crystal in our DFT code (4 atoms): 11 s on 16 vCPUs (Intel Xeon).", "melt, quench and vibrations of the glass with PET-MAD, 6 runs (120 atoms): 2,187 to 2,687 s each on 4 vCPUs (AMD EPYC).", "r²SCAN relaxation of the glass in our DFT code, 6 runs (120 atoms): 238 to 759 s each on 16 vCPUs (AMD EPYC, Intel Xeon).", "levels of the glass in our DFT code, once with HSE06 and twice with dielectric-dependent PBE0, 6 runs (120 atoms): 521 to 837 s each on 16 vCPUs (AMD EPYC, Intel Xeon).", "melt and quench of the insulator on the channel with PET-MAD, 10 runs (302 atoms): 956 to 1,864 s each on 16 vCPUs (AMD EPYC, Intel Xeon).", "r²SCAN relaxation of the stack in our DFT code, 10 runs (392 atoms): 348 to 717 s each on 16 vCPUs (AMD EPYC, Intel Xeon)."]}